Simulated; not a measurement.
{"material": "amorphous Hf₀.₆Sc₀.₄O₁.₃₁N₀.₃₃ on GaN", "family": "amorphous insulators on GaN and silicon carbide", "design": {"channel": "GaN", "host": "Hf", "guest": "Sc", "share": 0.4, "nitrogen": 0.2}, "what": "one cell of amorphous Hf₀.₆Sc₀.₄O₁.₃₁N₀.₃₃", "formula": "Hf24Sc16N14O51", "method": "Quenched from the melt with the learned potential PET-MAD, which also gave the vibrations, and relaxed with its cell in r²SCAN (our DFT code). The gap with vibrations is from one snapshot, so its difference from the gap at rest is noisy. A gap is at Γ. It passes over one filled level for every 20 anions, and up to as many empty ones that are spread over fewer than ten atoms. The optical permittivity is from r²SCAN in VASP.", "check_against_measurements": {"summary": "Barriers for holes were compared with 18 photoemission values from three groups, mostly of simple oxides on GaN. A change of insulator within one group's values was 0.63 eV off, against 1.03 eV for predicting no change, but among the metal oxides alone it was hardly better than predicting no change. Barriers for electrons failed the same check (1.6 eV off, no better than no change), and oxynitrides, the interface's own dipole and the other properties are unchecked.", "properties": {"barrier for holes": {"bar": "missed, with an error in a change of 0.63 eV, where 0.5 was allowed and predicting no change gives 1.03", "least_change_taken_as_resolved": "0.65 eV"}}, "failed": {"barrier for electrons": "an error in a change of 1.63 eV, against a bar of 0.50 and 1.60 for predicting no change"}}, "known_limit": "Against 12 measured cases on GaN and SiC, ten of this method's conduction edges were within about 0.8 eV, as often high as low. MgO's was about 3 eV too low, and that of an oxide of Al and Ti 1.5 eV too high. So a change in the barrier for electrons between insulators was no better than predicting none.", "caveats": ["By our own rule, a cell is partly crystallised if its cations' strongest Bragg peak is over half a perfect crystal's. Glassy ones have 0.15 to 0.4 of it, and some lie between.", "The hybrid's gaps of these glasses can miss those of real films by about 2 eV either way. Silica's is 9.9 eV against a measured 8.9 (Afanas'ev and Stesmans, 2000), and MgO's barriers on GaN are 2.3 eV for holes and 0.1 for electrons, against a measured 1.2 and 2.8 (Supardan and colleagues, 2019)."], "quench_ps": 14.1, "partly_crystallised": false, "density_g_cm3": 7.523, "optical_permittivity_zz": 4.999, "gap_ev": {"r2scan": 3.565, "hse06": 4.402, "dielectric_dependent_pbe0": 4.745, "dielectric_dependent_pbe0_with_vibrations": 4.553}, "cations": {"Hf": {"anions_around": 6.333, "median_bond_angstrom": 2.136}, "Sc": {"anions_around": 5.938, "median_bond_angstrom": 2.136}}, "largest_force_left_ev_angstrom": 0.045, "structure_from_learned_potential": {"lattice_angstrom": [[10.985, 0.0, 0.0], [0.0, 10.985, 0.0], [0.0, 0.0, 10.985]], "sites_fractional": [["Hf", 0.4847, 0.9566, 0.6248], ["O", 0.0407, 0.9831, 0.9097], ["O", 0.0336, 0.3713, 0.4444], ["Hf", 0.7629, 0.0519, 0.4943], ["Sc", 0.454, 0.719, 0.8028], ["O", 0.2217, 0.5758, 0.427], ["O", 0.8414, 0.9086, 0.801], ["Sc", 0.2192, 0.3462, 0.859], ["O", 0.4379, 0.6725, 0.3874], ["O", 0.982, 0.6165, 0.4792], ["O", 0.4636, 0.129, 0.1878], ["O", 0.5547, 0.5792, 0.9142], ["O", 0.8547, 0.7998, 0.5618], ["N", 0.8247, 0.174, 0.8463], ["Sc", 0.2092, 0.6544, 0.0602], ["Hf", 0.7378, 0.7965, 0.3879], ["Sc", 0.6046, 0.0081, 0.1394], ["O", 0.0931, 0.9276, 0.683], ["Hf", 0.8363, 0.5766, 0.5852], ["Hf", 0.5956, 0.2364, 0.3085], ["N", 0.9108, 0.1488, 0.5911], ["Hf", 0.8489, 0.3151, 0.4255], ["Hf", 0.9608, 0.0701, 0.755], ["Sc", 0.9076, 0.859, 0.98], ["O", 0.6027, 0.62, 0.1912], ["O", 0.4438, 0.1814, 0.4089], ["O", 0.1023, 0.1919, 0.7608], ["Sc", 0.3387, 0.0344, 0.3255], ["N", 0.6696, 0.0597, 0.6814], ["N", 0.4189, 0.4472, 0.4886], ["O", 0.2219, 0.1302, 0.204], ["O", 0.1819, 0.2536, 0.0132], ["Hf", 0.3369, 0.2668, 0.1299], ["Hf", 0.7434, 0.5599, 0.903], ["O", 0.2166, 0.7056, 0.6213], ["Sc", 0.2667, 0.5192, 0.6177], ["O", 0.6921, 0.0753, 0.3013], ["N", 0.8518, 0.3926, 0.6084], ["N", 0.3569, 0.8985, 0.7627], ["Sc", 0.1143, 0.0829, 0.0533], ["Hf", 0.7105, 0.8241, 0.6794], ["O", 0.8345, 0.6917, 0.9714], ["Hf", 0.4293, 0.9546, 0.9274], ["Hf", 0.4741, 0.7542, 0.2121], ["Sc", 0.0646, 0.5348, 0.3393], ["Sc", 0.2254, 0.0504, 0.5912], ["O", 0.718, 0.632, 0.7248], ["Hf", 0.8562, 0.0754, 0.196], ["N", 0.1201, 0.4526, 0.7288], ["O", 0.5266, 0.7585, 0.6369], ["Sc", 0.0301, 0.5644, 0.8562], ["Hf", 0.1882, 0.8694, 0.8497], ["Hf", 0.0403, 0.7645, 0.5921], ["Hf", 0.7326, 0.2508, 0.6834], ["O", 0.3385, 0.3554, 0.7255], ["O", 0.1516, 0.495, 0.9863], ["O", 0.2589, 0.9919, 0.9768], ["O", 0.4287, 0.5624, 0.7107], ["O", 0.7115, 0.211, 0.1295], ["N", 0.2111, 0.3803, 0.2416], ["O", 0.0834, 0.7366, 0.9323], ["O", 0.9539, 0.2122, 0.0783], ["O", 0.9593, 0.654, 0.7161], ["N", 0.7079, 0.6131, 0.4484], ["O", 0.6107, 0.8567, 0.2699], ["N", 0.3551, 0.9309, 0.4977], ["O", 0.3874, 0.1138, 0.6557], ["O", 0.3188, 0.7475, 0.9365], ["Sc", 0.129, 0.2267, 0.3588], ["N", 0.6477, 0.9022, 0.5153], ["O", 0.712, 0.4617, 0.0687], ["Sc", 0.5159, 0.4916, 0.0808], ["Sc", 0.0047, 0.8206, 0.2744], ["O", 0.908, 0.4438, 0.9342], ["O", 0.1821, 0.0667, 0.4182], ["O", 0.1065, 0.6752, 0.21], ["O", 0.3694, 0.5987, 0.1553], ["O", 0.0041, 0.9556, 0.1477], ["O", 0.6848, 0.3752, 0.8478], ["O", 0.3204, 0.8503, 0.2673], ["O", 0.1053, 0.8232, 0.4279], ["O", 0.94, 0.189, 0.3235], ["O", 0.5481, 0.0866, 0.9516], ["Hf", 0.0448, 0.3164, 0.628], ["Hf", 0.7658, 0.5468, 0.2352], ["O", 0.7186, 0.3869, 0.3149], ["N", 0.6944, 0.2231, 0.481], ["O", 0.4721, 0.3727, 0.2251], ["N", 0.4073, 0.3658, 0.9726], ["Hf", 0.8, 0.2941, 0.9912], ["O", 0.8646, 0.939, 0.3522], ["Hf", 0.3497, 0.4921, 0.324], ["Hf", 0.2835, 0.7757, 0.4386], ["Sc", 0.5353, 0.5996, 0.532], ["Hf", 0.7023, 0.0276, 0.8708], ["N", 0.7717, 0.9765, 0.0498], ["O", 0.2099, 0.2582, 0.5415], ["O", 0.5908, 0.8661, 0.8336], ["O", 0.8549, 0.7094, 0.2588], ["Hf", 0.4084, 0.2745, 0.5647], ["O", 0.9377, 0.4599, 0.2203], ["O", 0.4921, 0.8709, 0.0728], ["Sc", 0.0613, 0.3779, 0.1021], ["Hf", 0.4945, 0.4154, 0.8142], ["O", 0.5583, 0.3141, 0.6699]]}, "structure_after_r2scan": {"lattice_angstrom": [[10.999, 0.106, 0.087], [0.106, 10.925, 0.246], [0.087, 0.246, 11.056]], "sites_fractional": [["Hf", 0.4677, 0.9376, 0.6097], ["O", 0.0357, 0.9845, 0.9158], ["O", 0.0321, 0.3718, 0.4387], ["Hf", 0.789, 0.0607, 0.4919], ["Sc", 0.4387, 0.7108, 0.8027], ["O", 0.2208, 0.5638, 0.4261], ["O", 0.8426, 0.8871, 0.8293], ["Sc", 0.2144, 0.3124, 0.8403], ["O", 0.4328, 0.6674, 0.381], ["O", 0.9786, 0.6232, 0.4742], ["O", 0.4573, 0.1283, 0.1882], ["O", 0.5506, 0.5806, 0.9083], ["O", 0.8605, 0.8112, 0.5666], ["N", 0.8274, 0.1805, 0.8489], ["Sc", 0.2009, 0.6467, 0.0659], ["Hf", 0.724, 0.8092, 0.3904], ["Sc", 0.5979, 0.0125, 0.1417], ["O", 0.0901, 0.9204, 0.6902], ["Hf", 0.8372, 0.5877, 0.5888], ["Hf", 0.6015, 0.2423, 0.3072], ["N", 0.9437, 0.1538, 0.5826], ["Hf", 0.8462, 0.3371, 0.4103], ["Hf", 0.9488, 0.0549, 0.7498], ["Sc", 0.9074, 0.8465, 0.9961], ["O", 0.5995, 0.6232, 0.1839], ["O", 0.4538, 0.1759, 0.4117], ["O", 0.1146, 0.1772, 0.7523], ["Sc", 0.3367, 0.0339, 0.3278], ["N", 0.7571, 0.0445, 0.6839], ["N", 0.4299, 0.4423, 0.4895], ["O", 0.2148, 0.1287, 0.2091], ["O", 0.1842, 0.2506, 0.0139], ["Hf", 0.3354, 0.2674, 0.1295], ["Hf", 0.7401, 0.5633, 0.8994], ["O", 0.2179, 0.6945, 0.6097], ["Sc", 0.2677, 0.5055, 0.6155], ["O", 0.6895, 0.0762, 0.2994], ["N", 0.8523, 0.3995, 0.601], ["N", 0.3488, 0.8888, 0.7651], ["Sc", 0.1141, 0.0792, 0.0548], ["Hf", 0.7156, 0.8422, 0.6811], ["O", 0.8149, 0.6701, 0.0203], ["Hf", 0.4335, 0.9668, 0.9136], ["Hf", 0.4675, 0.7556, 0.2034], ["Sc", 0.0651, 0.5358, 0.3396], ["Sc", 0.2144, 0.0612, 0.6035], ["O", 0.7331, 0.6496, 0.7361], ["Hf", 0.8529, 0.0795, 0.195], ["N", 0.1225, 0.4394, 0.7316], ["O", 0.5302, 0.7572, 0.6442], ["Sc", 0.0395, 0.5552, 0.8545], ["Hf", 0.1839, 0.8688, 0.861], ["Hf", 0.0441, 0.7669, 0.5946], ["Hf", 0.7447, 0.2595, 0.6807], ["O", 0.3478, 0.344, 0.7251], ["O", 0.1464, 0.4945, 0.9943], ["O", 0.2606, 0.9918, 0.9738], ["O", 0.4236, 0.5573, 0.71], ["O", 0.7102, 0.2132, 0.1274], ["N", 0.2101, 0.3797, 0.2404], ["O", 0.0701, 0.7346, 0.9409], ["O", 0.9532, 0.2131, 0.0779], ["O", 0.9682, 0.65, 0.716], ["N", 0.6992, 0.6368, 0.4727], ["O", 0.5922, 0.8607, 0.2733], ["N", 0.3422, 0.9171, 0.4934], ["O", 0.388, 0.1011, 0.6554], ["O", 0.3057, 0.7325, 0.9383], ["Sc", 0.1235, 0.2259, 0.3586], ["N", 0.6462, 0.9261, 0.5202], ["O", 0.7016, 0.4542, 0.0578], ["Sc", 0.5131, 0.4926, 0.0781], ["Sc", 0.9967, 0.8213, 0.2833], ["O", 0.9059, 0.4494, 0.9308], ["O", 0.185, 0.0736, 0.4301], ["O", 0.1037, 0.6812, 0.218], ["O", 0.3658, 0.5989, 0.1578], ["O", 0.001, 0.9562, 0.1524], ["O", 0.6914, 0.3873, 0.8347], ["O", 0.3171, 0.8553, 0.2622], ["O", 0.1012, 0.8307, 0.428], ["O", 0.9277, 0.1929, 0.3239], ["O", 0.5525, 0.096, 0.9458], ["Hf", 0.0437, 0.3116, 0.6195], ["Hf", 0.7751, 0.5671, 0.1899], ["O", 0.7155, 0.4051, 0.3007], ["N", 0.7059, 0.2297, 0.4779], ["O", 0.4695, 0.3696, 0.2231], ["N", 0.4136, 0.3634, 0.9751], ["Hf", 0.803, 0.2969, 0.9878], ["O", 0.8634, 0.9423, 0.3545], ["Hf", 0.3541, 0.4867, 0.3256], ["Hf", 0.2739, 0.7671, 0.4275], ["Sc", 0.5278, 0.6047, 0.5335], ["Hf", 0.7121, 0.0275, 0.8824], ["N", 0.7695, 0.975, 0.0563], ["O", 0.219, 0.2692, 0.5407], ["O", 0.588, 0.8933, 0.8198], ["O", 0.8419, 0.722, 0.2607], ["Hf", 0.4197, 0.2667, 0.5654], ["O", 0.9389, 0.4638, 0.2203], ["O", 0.4909, 0.8751, 0.0607], ["Sc", 0.0638, 0.3745, 0.1052], ["Hf", 0.4963, 0.4076, 0.8147], ["O", 0.5634, 0.2863, 0.6828]]}, "run_times": ["r²SCAN and HSE06 on the channel's crystal in our DFT code (4 atoms): 11 s on 16 vCPUs (Intel Xeon).", "melt, quench and vibrations of the glass with PET-MAD, 6 runs (105 atoms): 1,985 to 2,296 s each on 4 vCPUs (AMD EPYC).", "r²SCAN relaxation of the glass in our DFT code, 6 runs (105 atoms): 165 to 854 s each on 16 vCPUs (AMD EPYC, Intel Xeon).", "levels of the glass in our DFT code, once with HSE06 and twice with dielectric-dependent PBE0, 6 runs (105 atoms): 443 to 799 s each on 16 vCPUs (AMD EPYC, Intel Xeon).", "melt and quench of the insulator on the channel with PET-MAD, 10 runs (287 atoms): 928 to 1,371 s each on 16 vCPUs (AMD EPYC, Intel Xeon).", "r²SCAN relaxation of the stack in our DFT code, 10 runs (377 atoms): 457 to 1,034 s each on 16 vCPUs (AMD EPYC, Intel Xeon)."]}